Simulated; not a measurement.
{"formula": "Zn5SeS4", "space_group": "I-4m2", "property": "surface energy and band edges", "of": {"face": "(0 0 1)", "terminations": ["half a plane of Zn, with S at 1.33 Å, Zn at 2.66 Å, S at 3.99 Å, Zn at 5.32 Å, S at 6.65 Å, Zn at 7.98 Å and Se at 9.46 Å beneath it as cut", "half a plane of Zn, with S at 1.33 Å, Zn at 2.66 Å and Se at 4.14 Å beneath it as cut"]}, "method": {"name": "r²SCAN on a slab, with HSE06 for the band edges that are marked so", "program": "dft", "known_error": "In our tests on ten faces, ionisation energies were on average 0.4 eV off in HSE06 and 0.8 in r²SCAN, and up to 1.1 and 1.7 too low (MgO), and seven faces' affinities 0.3 and 0.4 eV off on average, and up to 0.9 and 1.2; the surface energy is untested."}, "notes": ["The cut leaves half of one plane on each side, and a face that ends in a whole plane can have very different values.", "The cut breaks 13.5 Zn–S (2.34 Å) bonds per nm², for the two new faces together.", "The slab's two sides differ, so its energy and stress are their means, and any pair of numbers is in the order of the terminations.", "The slab is bare and stoichiometric. A learned potential (PET-OMat) chose its cut and starting positions, from which r²SCAN relaxed it, with its middle held. A reconstruction may have been missed.", "The remaining notes are on the crystal's structure and ground state.", "The gap in r²SCAN is typically 20 to 30% too narrow, by our tests."], "caution": "Some of these results are doubtful; see the notes after them.", "values": {"mean_surface_energy_J_per_m2": 0.77, "ionisation_energy_eV": [5.71, 5.74], "electron_affinity_eV": [3.29, 3.31], "ionisation_energy_hse06_eV": [6.07, 6.11], "electron_affinity_hse06_eV": [3.02, 3.06], "mean_tensile_surface_stress_averaged_over_directions_N_per_m": -0.4, "outer_atoms_move_out_from_slab_middle_A": [{"Zn": -1.06}, {"Zn": -1.07}]}, "structure": {"cell": {"a": 3.851, "c": 27.201}, "sites": [["Zn", "2a", 0, 0, 0], ["Zn", "4e", 0, 0, 0.1957], ["Zn", "4e", 0, 0, 0.4022], ["Se", "2c", 0, 0.5, 0.25], ["S", "4f", 0, 0.5, 0.0489], ["S", "4f", 0, 0.5, 0.6468]], "relaxed_in": "r²SCAN", "starting_structure": "a calculated one from the Materials Project", "slab": {"atoms": 40, "thickness_A": 27.2, "surface_cell": {"a": 5.45, "b": 5.45, "gamma": 90.0}}}, "ground_state": {"method": "r²SCAN", "program": "dft", "energy_above_hull_meV_per_atom": 6, "magnetic_order": "none"}, "notes_on_the_results": {"notes": ["Relaxing moves Zn atoms by up to 1.1 Å, so the values are of a face that has rearranged, and may no longer end as it was cut.", "Another cut of this face gives 0.71 J/m², as the mean of its two sides.", "Another cut of this face gives 0.77 J/m²."]}, "run_times": {"this_property": ["The learned potential PET-OMat, first guess at the structure, which DFT may not use (10 atoms): 7 s on 4 vCPUs (AMD EPYC).", "The learned potential PET-OMat, screening and relaxations of candidate slabs, 4 runs (at most 128 atoms): from 34 s (1 face) to 5.9 min (14 faces) on 16 vCPUs, summing to 8.2 min.", "r²SCAN relaxation in a fixed cell, 9 runs (cell with vacuum): from 9 s (20 atoms, 9 k-points, 3 steps) to 79 s (90 atoms, 5 k-points, 5 steps) on 16 vCPUs (AMD EPYC), summing to 5.0 min.", "r²SCAN relaxation in a fixed cell (20 atoms, 9 k-points, cell with vacuum, 3 steps): 20 s on 4 vCPUs (AMD EPYC).", "r²SCAN single point, 16 runs: from 16 s (40 atoms, 16 k-points, cell with vacuum) to 5.1 min (50 atoms, 60 k-points, cell with vacuum) on 16 vCPUs (AMD EPYC), summing to 17 min.", "r²SCAN single point, 10 runs: from 12 s (20 atoms, 9 k-points, cell with vacuum) to 35 s (20 atoms, 16 k-points, cell with vacuum) on 4 vCPUs (AMD EPYC), summing to 4.0 min.", "r²SCAN single point with band energies, 5 runs (cell with vacuum): from 53 s (40 atoms, 16 k-points, bands at 28 k-points) to 3.5 min (90 atoms, 6 k-points, bands at 15 k-points) on 16 vCPUs (AMD EPYC), summing to 9.8 min.", "r²SCAN single point with band energies (10 atoms, 49 k-points, bands at 1 k-point): 9 s on 4 vCPUs (AMD EPYC).", "HSE06 single point (10 atoms, 49 k-points): 15 s on 16 vCPUs (AMD EPYC).", "HSE06 single point, 5 runs (cell with vacuum): from 1.9 min (20 atoms, 9 k-points) to 67 min (60 atoms, 3 k-points) on 16 vCPUs (AMD EPYC), summing to 2.0 h.", "Together these used 43 vCPU-hours.", "These runs were for 7 cuts of its faces together."]}}